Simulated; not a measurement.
{"formula": "Ca2Ag3Al4Sn", "space_group": "P-4m2", "property": "plasma frequency and Fermi velocity", "method": {"name": "r²SCAN", "program": "The DFT code and BoltzTraP2 26.3.1", "known_error": "In our tests on 28 metals, its plasma frequencies missed the measured ones by 13% in the median and were mostly too high, most of all in the magnets Fe and FeSn, at 1.7 and 2.6 times the measured."}, "notes": ["BoltzTraP2 interpolated the bands from 594 irreducible k-points. The sums over the Fermi surface are at 300 K, without spin–orbit coupling. The plasma frequency is Drude's, unscreened. All electrons are taken to have one mean free path λ, which isn't calculated. Correlations that make electrons heavier are left out."], "structure": {"cell": {"a": 4.313, "c": 11.493}, "sites": [["Ca", "2g", 0, 0.5, 0.2606], ["Ag", "1a", 0, 0, 0], ["Ag", "2g", 0, 0.5, 0.6328], ["Al", "1c", 0.5, 0.5, 0.5], ["Al", "1d", 0, 0, 0.5], ["Al", "2g", 0, 0.5, 0.8518], ["Sn", "1b", 0.5, 0.5, 0]], "relaxed_in": "r²SCAN", "starting_structure": "a calculated one from the Alexandria database"}, "values": {"plasma_frequency_eV": 5.06, "rms_fermi_velocity_1e5_m_per_s": 7.5, "resistivity_times_mean_free_path_1e-16_ohm_m2": 15.0, "lowest_plasma_frequency_eV": 4.13, "highest_plasma_frequency_eV": 5.46, "resistivity_times_mean_free_path_along_best_axis_1e-16_ohm_m2": 12.9, "resistivity_times_mean_free_path_along_worst_axis_1e-16_ohm_m2": 21.8}, "ground_state": {"method": "r²SCAN", "program": "dft", "energy_above_hull_meV_per_atom": 85, "magnetic_order": "none"}, "notes_on_the_results": {"notes": ["The plasma frequency is 5.46 eV in the ab plane and 4.13 along c, with a root mean square of 5.06. On their own k-mesh, these sums have 0.37 states per eV and atom at the Fermi level.", "The resistivity times λ is 12.9 × 10⁻¹⁶ Ω m² in the ab plane and 21.8 along c, with a harmonic mean of 15.0."]}, "run_times": {"this_property": ["r²SCAN single point with band energies (10 atoms, 200 k-points, bands at 45 k-points): 23 s on 4 vCPUs (AMD EPYC).", "r²SCAN single point with band energies, 6 runs (10 atoms, 200 k-points): from 16 s (bands at 105 k-points) to 36 s (bands at 320 k-points) on 16 vCPUs (AMD EPYC), summing to 2.6 min.", "BoltzTraP2, band interpolation and Boltzmann transport, 4 runs (10 atoms, 7 bands): from 7 s (45 irreducible k-points) to 11 s (594 irreducible k-points) on 4 vCPUs (Intel Xeon), summing to 37 s.", "Together these used 46 vCPU-minutes."]}}